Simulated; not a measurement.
{"material": "amorphous Al₂O₃", "defect": "interstitial Li", "method": "These results are calculated by density functional theory, in the hybrid HSE06 unless a key names another functional. The film is modelled by 6 periodic cells, with no surface, which were chosen from 8 for a low energy and a wide gap. First the learned potential PET-MAD-S 1.6 quenched them from the melt at about 60 K/ps, with springs to keep hot anions from pairing. r²SCAN then aged each by keeping whichever of over 100 local disturbances lowered it, and r²SCAN+rVV10 relaxed it to zero stress. Plain r²SCAN then relaxed its atoms once more. Each site is a random hollow of a cell. The film only relaxes about the defect, and isn't melted or annealed with it, so an impurity that was there during growth may be bonded otherwise. The search can move the defect by a bond or more, and to another place at each charge. Our plane-wave PAW DFT code relaxed each charge at fixed volume and spin, first in r²SCAN (500 eV) from distorted starts and from the neighbouring charges' structures, and then in HSE06 (450 eV) from the best of those, at the k-point (¼, ¼, ¼), with Γ too for the band edges. Spin–orbit coupling and zero-point motion are left out. Charged cells have Kumagai and Oba's correction, and vertical levels that of Gake et al., both in our own code, with the film's dielectric constants from perturbation theory in r²SCAN, at Γ in one to three of its cells.", "known_error": "In our tests, mostly on vacancies, H and main-group guests in oxides and nitrides, a site's thermodynamic level in HSE06 moved by 0.05 eV in VASP at the same structures (root mean square), by 0.2 in a cell four times as large, and by 0.2 with 60% more starts, which moved a mean of six sites by 0.1. Most hardly moved, and a few by 1 eV or more. Those starts moved HSE06's vertical levels by 0.4 eV, and formation energies in both HSE06 and r²SCAN by 0.2, apart from two sites in Si₃N₄. Where we compared them, HSE06's gaps of such cells lay from about 1.5 eV under measured ones (SiO₂ and AlN) to about 1 over (Nb₂O₅), so whether a level near an edge is in a real film's gap isn't settled.", "check_against_measurements": "In HSE06, eleven vertical levels in amorphous oxides were 0.9 eV from measured absorption, photoemission and detrapping energies (root mean square), which misses our bar of 0.6, though an absorption also has the attraction that these leave out. The error in a change was 1.2 eV, against 2.1 for predicting none. HSE06's thermodynamic levels in two silicate glasses failed against redox potentials in melts: under 80% of pairs were in order, and changes were worse than predicting none. A melt compensates each charge and these cells don't, and the errors follow the defect's charge, by about 1 eV for each unit.", "definitions": "A level is the Fermi level at which two relaxed charges are equal in energy, whatever barrier lies between them. A vertical level keeps the atoms of its first charge, and has no attraction between electron and hole. Each method's edges are its own highest filled and lowest empty levels of the same cell with nothing added. They can be tail states, and they and the film's own traps can lie on the miscoordinated atoms that a fast quench leaves. U is the level at which a charge gains an electron less that at which it loses one. It is given only at sites where every carrier is on or beside the defect, and the spin on the Li changes in both steps with no bond between anions made or broken, so its mean needn't be the difference of the mean levels. A carrier counts as spread if under about half of it lies in a sphere of 15 atoms' volume. So small a cell can't hold a shallow, hydrogen-like state. A state with no unpaired electron is spin-restricted. Each method has its own state of each charge, which is the lowest that it found, except that one with a spread carrier has to be 0.7 eV lower to count, and one with a carrier trapped elsewhere 0.5 eV. Charges that weren't tried can be lower, as the film itself can trap further carriers. A bond is any contact within 0.45 Å of the covalent radii's sum that no third atom bridges at over 80°. Formation energies have the Fermi level at the method's own valence edge, and exchange atoms with bcc Li. They leave out what the glass itself gained, where undoing the defect shows a gain. If the Li held all the change, its formal valence would be the charge. An atom's spin or share is that in its Voronoi cell.", "charges_tried": ["+1", "0"], "site": "4 of 6", "place_angstrom": [5.06, 3.9, 0.03], "the_host_cells_atoms_by_number_of_bonds_in_r2scan": {"Al": {"4": 21, "5": 19, "6": 4}, "O": {"2": 3, "3": 55, "4": 8}}, "structure_before_relaxing_made_from_the_r2scan_host": {"lattice_angstrom": [[10.424, -0.027, -0.093], [-0.027, 10.313, 0.183], [-0.093, 0.183, 10.787]], "positions_angstrom": {"Al1": [9.85, 7.89, 7.23], "Al2": [8.38, 10.27, 3.46], "Al3": [8.18, 6.14, 5.24], "Al4": [0.93, 5.05, 7.98], "Al5": [5.69, 5.9, 3.45], "Al6": [1.79, 2.8, 6.66], "Al7": [2.08, 7.62, 9.2], "Al8": [0.08, 8.21, 1.06], "Al9": [9.79, 3.28, 1.02], "Al10": [8.71, 2.98, 4.95], "Al11": [10.12, 2.55, 9.22], "Al12": [8.47, 6.77, 2.45], "Al13": [10.08, 0.54, 0.66], "Al14": [3.24, 4.98, 10.33], "Al15": [7.33, 9.26, 1.21], "Al16": [2.07, 2.69, 1.3], "Al17": [3.7, 8.1, 3.71], "Al18": [0.57, 10.31, 8.27], "Al19": [4.55, 8.71, 7.82], "Al20": [1.11, 3.77, 4.0], "Al21": [7.0, 4.53, 1.14], "Al22": [7.27, 2.22, 7.83], "Al23": [0.56, 6.94, 4.16], "Al24": [3.09, 0.66, 7.78], "Al25": [1.94, 8.87, 6.0], "Al26": [5.42, 0.74, 9.89], "Al27": [2.8, 9.81, 0.2], "Al28": [8.32, 0.25, 6.35], "Al29": [4.83, 7.76, 10.85], "Al30": [5.78, 5.76, 9.36], "Al31": [1.36, 9.85, 2.83], "Al32": [8.49, 5.01, 8.98], "Al33": [4.83, 2.98, 2.82], "Al34": [5.96, 4.3, 5.68], "Al35": [7.58, 2.14, 2.01], "Al36": [8.29, 9.9, 9.42], "Al37": [4.92, 10.07, 2.38], "Al38": [0.58, 5.84, 0.12], "Al39": [6.44, 8.54, 5.09], "Al40": [7.16, 7.53, 7.83], "Al41": [3.32, 6.19, 6.44], "Al42": [2.79, 5.4, 2.52], "Al43": [4.75, 3.17, 8.2], "Al44": [2.83, 1.24, 3.98], "O45": [5.56, 4.17, 3.92], "O46": [1.97, 10.01, 4.57], "O47": [4.52, 1.31, 3.33], "O48": [7.72, 4.46, 5.35], "O49": [6.88, 5.97, 2.14], "O50": [10.33, 3.52, 5.09], "O51": [4.58, 10.24, 8.76], "O52": [5.96, 8.41, 6.79], "O53": [3.22, 9.2, 2.4], "O54": [8.24, 1.85, 3.64], "O55": [3.39, 2.39, 7.51], "O56": [9.81, 0.73, 9.14], "O57": [4.82, 5.53, 5.99], "O58": [9.09, 9.28, 0.43], "O59": [5.7, 8.5, 1.32], "O60": [8.51, 8.28, 8.72], "O61": [3.24, 8.37, 10.4], "O62": [0.69, 3.5, 2.28], "O63": [7.19, 5.14, 10.3], "O64": [3.4, 7.29, 7.88], "O65": [0.7, 7.7, 10.39], "O66": [2.95, 3.34, 10.73], "O67": [8.33, 1.98, 6.3], "O68": [3.35, 9.64, 6.79], "O69": [8.52, 3.22, 8.68], "O70": [0.81, 8.07, 2.81], "O71": [9.85, 5.92, 7.98], "O72": [3.28, 3.71, 2.51], "O73": [7.43, 0.41, 7.87], "O74": [9.67, 6.57, 1.18], "O75": [8.33, 7.39, 6.39], "O76": [7.07, 5.76, 8.03], "O77": [0.75, 3.31, 8.11], "O78": [4.43, 4.73, 8.86], "O79": [4.77, 5.8, 0.14], "O80": [2.07, 4.93, 6.65], "O81": [6.86, 10.19, 10.44], "O82": [9.73, 9.74, 6.96], "O83": [2.08, 0.24, 9.22], "O84": [9.32, 6.28, 3.92], "O85": [8.41, 3.87, 1.92], "O86": [2.13, 5.55, 0.95], "O87": [8.74, 1.76, 0.73], "O88": [8.11, 8.49, 2.66], "O89": [1.13, 9.77, 0.95], "O90": [5.97, 3.09, 6.9], "O91": [7.7, 9.79, 5.05], "O92": [1.84, 5.76, 9.33], "O93": [1.09, 8.53, 7.98], "O94": [2.3, 2.68, 4.87], "O95": [6.9, 0.36, 2.12], "O96": [0.58, 2.12, 0.19], "O97": [2.08, 1.26, 2.37], "O98": [9.89, 4.59, 10.34], "O99": [0.5, 7.74, 5.73], "O100": [5.18, 9.02, 3.98], "O101": [2.96, 7.53, 5.2], "O102": [1.43, 1.04, 6.93], "O103": [5.89, 2.27, 9.2], "O104": [5.72, 7.63, 9.23], "O105": [1.58, 5.5, 3.81], "O106": [10.02, 0.15, 2.51], "O107": [4.37, 0.39, 0.47], "O108": [6.69, 6.85, 4.54], "O109": [6.06, 3.04, 1.57], "O110": [4.11, 6.49, 2.99], "Li111": [5.06, 3.9, 0.03]}}, "gap_in_hse06_ev": 5.44, "gap_in_r2scan_ev": 4.34, "levels": [{"charges": "+1/0", "above_valence_edge_in_hse06_ev": 5.21, "below_conduction_edge_in_hse06_ev": 0.23, "above_valence_edge_in_r2scan_ev": 4.33, "notes_on_hse06": ["Here a carrier lies mainly on the film's atoms beyond the defect's first neighbours at charge 0, in a trap that the film has anyway or that the defect made."]}], "states_in_hse06": [{"charge": "+1", "unpaired_electrons": 0, "lowest_of_the_charges_tried_at_fermi_levels": "below 5.21 eV", "formation_energy_in_r2scan_ev": -4.08, "correction_included_in_hse06_ev": 0.29, "bonds_of_the_added_Li": "O at 1.81, O at 1.97, O at 2.03, O at 2.03 Å", "unpaired_electrons_tried_in_either_method": [0], "starts": {"HSE06": 1, "r²SCAN": 7}, "largest_force_ev_per_angstrom": 0.012, "relaxed_positions_of_atoms_that_moved_over_0.15_angstrom": {"Al26": [5.48, 0.59, 9.75], "Li111": [4.78, 2.43, 0.15]}}, {"charge": "0", "unpaired_electrons": 1, "carriers": "some trapped elsewhere in the film", "lowest_of_the_charges_tried_at_fermi_levels": "above 5.21 eV", "formation_energy_in_r2scan_ev": 0.25, "bonds_of_the_added_Li": "O at 1.82, O at 1.91, O at 2.01, O at 2.05 Å", "atoms_with_most_spin": [{"atom": "Al21", "spin": 0.23, "from_the_added_atom_angstrom": 3.2, "bonds": "O at 1.74, O at 1.77, O at 1.79, O at 1.92 Å"}, {"atom": "Al5", "spin": 0.21, "from_the_added_atom_angstrom": 4.7, "bonds": "O at 1.78, O at 1.79, O at 1.82, O at 1.87 Å"}], "unpaired_electrons_tried_in_either_method": [1], "starts": {"HSE06": 2, "r²SCAN": 14}, "largest_force_ev_per_angstrom": 0.008, "relaxed_positions_of_atoms_that_moved_over_0.15_angstrom": {"Al5": [5.72, 5.83, 3.23], "Al21": [6.81, 4.56, 1.21], "Al26": [5.49, 0.6, 9.76], "O49": [7.01, 6.14, 2.02], "O57": [4.79, 5.45, 6.2], "O109": [5.99, 2.86, 1.51], "Li111": [4.75, 2.42, 0.12]}}]}